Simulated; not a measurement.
{"formula": "NdSb", "space_group": "Fm-3m", "property": "relaxed structure and formation energy", "method": {"name": "r²SCAN+rVV10", "program": "our DFT code", "known_error": "On compounds with a large volume per atom in our tests, it missed measured formation enthalpies by 0.06 eV per atom and volumes by 1.7% on average. Its competing phases and elements may have used one too. Put on one zero, their energies agreed within 0.13 meV per atom in nine of ten, but about one magnetic run in fifty ended in another state."}, "notes": ["A learned potential took the relaxation's first steps, and DFT finished it. No distortion of lower symmetry was looked for, except any that an order of spins or orbitals brings, so the crystal may be unstable against one.", "The values with spin–orbit coupling rest on a further run, with no atom moved. All the others leave it out. The coupling's change in the states at the Fermi level is from a coarse mesh of k-points, which in our tests left it up to 0.06 per eV per atom off.", "The hull is built from a list of measured and predicted phases of these elements, in the same method. Most of those were relaxed by a learned potential and then loosely by DFT, which in a few left the potential's cell as it was.", "The states at the Fermi level are averaged over about 0.1 eV.", "The formation energy is relative to double hcp Nd and rhombohedral Sb.", "Nd is calculated as trivalent, with its 4f electrons held in the core, so their moment and levels are left out. Its PAW file is pslibrary's, regenerated with an added f projector that was set by agreement with VASP.", "Holding 4f in the core leaves false steps in formation energy from one lanthanide to the next. The energy above the hull mostly cancels these steps. A frozen 4f shell overstates the lanthanides' contraction. In our r²SCAN tests against measured cells, insulators' volumes were typically 2% too large with Pr or Nd and 1 to 2% too small with Dy to Tm, against 0.5% too large with Y, La or Lu.", "Its values with spin–orbit coupling are our DFT code's without it, plus the changes that VASP finds in r²SCAN, since our DFT code can't add it with our PAW files that hold 4f electrons in the core."], "structure": {"cell": {"a": 6.37}, "sites": [["Nd", "4a", 0, 0, 0], ["Sb", "4b", 0.5, 0.5, 0.5]], "relaxed_in": "r²SCAN+rVV10", "before_relaxation": {"source": "a measured one from the Crystallography Open Database", "space_group": "Fm-3m", "cell": {"a": 6.319}, "sites": [["Nd", "4a", 0, 0, 0], ["Sb", "4b", 0.5, 0.5, 0.5]]}}, "values": {"formation_energy_eV_per_atom": -1.447, "energy_above_hull_meV_per_atom": 0, "band_gap_eV": 0.0, "states_at_fermi_level_per_eV_per_atom": 0.11, "unenhanced_sommerfeld_coefficient_mJ_per_K2_per_mol_of_atoms": 0.27, "density_g_per_cm3": 6.84, "volume_Å3_per_atom": 32.3, "magnetic_order_without_4f_moments": "none", "formation_energy_with_spin_orbit_eV_per_atom": -1.445, "band_gap_with_spin_orbit_eV": 0.0, "states_at_fermi_level_with_spin_orbit_per_eV_per_atom": 0.12, "dimensions_of_bonding": 3, "is_polar": false, "nearest_neighbours_Å": {"Nd–Sb": 3.18}, "neighbours": {"Nd": "6 Sb at 3.18 Å [octahedron]", "Sb": "6 Nd at 3.18 Å [octahedron]"}, "lowest_mixture_of_other_formulas": [{"formula": "Nd4Sb3", "space_group": "I-43d", "share_of_atoms": 0.7, "formation_energy_eV_per_atom": -1.275, "structure_is_from": "the Materials Project"}, {"formula": "NdSb2", "space_group": "Cmce", "share_of_atoms": 0.3, "formation_energy_eV_per_atom": -0.974, "structure_is_from": "the Materials Project"}], "energy_above_that_mixture_meV_per_atom": -262}, "measured": ["Measured at an unlisted temperature: a = 6.319 Å (Abdusalyamova et al., Journal of the Less-Common Metals 166, 221, 1990; COD 1537614). The relaxed volume is 2.4% larger.", "The measured magnetic order is antiferromagnetic, in a type I pattern, by neutron diffraction, on a powder, at low temperature (Schobinger-Papamantellos et al., Journal of Physics C: Solid State Physics, 1973). The calculation holds the 4f electrons of Nd in the core, and so leaves out their moments.", "The measured ordered moment of its Nd atoms is 2.9 ± 0.2 μB (quoted by Li et al., arXiv:2305.05178, 2023). The calculation holds the 4f electrons of Nd in the core, and so leaves out their moments.", "The measured Néel temperature is 15.3 K, by electrical resistance, on a single crystal (Li et al., arXiv:2305.05178, 2023). The calculation holds the 4f electrons of Nd in the core, and so leaves out their moments.", "The measured melting point is 2323 K (assessed by the Alloy Phase Diagram Program).", "A real order can be non-collinear, or repeat over a longer distance than any of the few arrangements that are calculated.", "An ordered moment that is measured by neutrons includes the orbital part, and in an antiferromagnet is lowered by zero-point fluctuations of the spins, while a calculated one is the spin within a sphere.", "Measured: formation enthalpy -58.8 kcal/mol (NaCl type).", "Measured: volume 31.54 Å³/atom (diffraction).", "Measured: volume 31.70 Å³/atom (diffraction)."], "notes_on_the_results": {"notes": ["Learned potentials relaxed some other structures of this formula and put them higher, and DFT didn't calculate them. The nearest is in space group P4/mmm, and is estimated to lie about 335 meV per atom higher.", "The relaxed crystal is itself among the listed phases, one from the Materials Project, and the Materials Project or the COD lists a sample in its space group.", "No lower state came from starting with parallel spins.", "Its electrons could fill whole bands, but these overlap the next by at least 0.97 eV."]}, "run_times": {"relaxation_and_ground_state": ["Our DFT code, r²SCAN+rVV10 single point, 4 runs (2 atoms): from 4 s (1,024 k-points, light settings) to 6 s (1,024 k-points, spin-polarised, light settings) on 4 vCPUs (AMD EPYC), summing to 22 s.", "Our DFT code, r²SCAN+rVV10 relaxation, 2 runs (2 atoms): 6 s (11×11×11 k-mesh, 4 steps) and 9 s (15×15×15 k-mesh, 3 steps) on 4 vCPUs (AMD EPYC).", "Our DFT code, r²SCAN+rVV10 single point with band energies (2 atoms, 9×9×9 k-mesh, bands at 132 k-points): 5 s on 4 vCPUs (AMD EPYC)."]}}